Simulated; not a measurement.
{"formula": "K3Mg2VF9", "space_group": "P-3m1", "property": "orbital make-up of the electronic states", "method": {"name": "r²SCAN+U (U = 1 eV on V), with Löwdin's projections of the states", "program": "our DFT code", "known_error": "In our tests on eleven compounds of Cr to Ni, VASP's U, which acts on other orbitals than our DFT code's, gave the d states 1 to 9 points more of the valence edge, in one made the lowest empty state another band's, and moved the d states' centre up by up to 0.4 eV and the anion's p down by up to 0.6 in the five where those were compared, while another choice of orbitals often changes a share by 10 to 60% of itself."}, "notes": ["Our DFT code projects the states on free atoms' orbitals, made orthogonal by Löwdin's method, and our own script averages over energy, so counts and shares are approximate.", "A shell's centre is the mean energy of the middle 80% of its filled states, over all its element's atoms, and its marks are the means around their 10% and 90% points. Its count includes its share of the bonds, so a formally empty shell has one too.", "What a shell has below the lowest energy that is counted, as in the 2s bands of N, O and F, is left out, so its count can be short.", "Energies are from the valence-band top, and states are counted down to −12 eV, or −17 for K 3p. A shell may have gaps between its marks, so its centre is a mean and needn't be a level. Weight in a distant band can pull a mark far out, and the centre too.", "The U lowers the filled states of the shell that it acts on and raises the empty ones, so these figures depend on its size.", "The shares of the highest filled and the lowest empty state are means over any states that are degenerate with them. Those within 0.3 eV can differ, since a flatter band nearby can outweigh that state.", "The remaining notes are on the crystal's structure and ground state.", "In our tests on five chlorides and bromides, the gap in r²SCAN with a U was up to 1.5 eV too narrow. We have tested no fluoride, whose gap may be several eV too narrow.", "r²SCAN+U can choose the wrong magnetic order, or give one to a crystal that really has none."], "caution": "Some of these results are doubtful; see the notes after them.", "values": {"filled_shells": {"K 3p": {"electrons_per_atom": 6.0, "centre_eV": -14.19, "lower_mark_eV": -14.3, "upper_mark_eV": -14.1}, "V 3d": {"electrons_per_atom": 3.4, "centre_eV": -0.8, "lower_mark_eV": -6.6, "upper_mark_eV": 0.0}, "F 2p": {"electrons_per_atom": 5.8, "centre_eV": -6.07, "lower_mark_eV": -7.3, "upper_mark_eV": -5.2}}, "shares_within_0.3_eV_of_the_valence_band_top_percent": {"V 3d": 91, "F 2p": 8, "the rest": 1}, "shares_within_0.3_eV_of_the_conduction_band_bottom_percent": {"F 2p": 1, "the rest": 99}, "shares_of_the_highest_filled_state_percent": {"V 3d": 90, "F 2p": 9, "the rest": 1}, "shares_of_the_lowest_empty_state_percent": {"the rest": 100}, "other_spins_edge_below_the_valence_band_top_eV": 4.88, "other_spins_edge_above_the_conduction_band_bottom_eV": 0.18, "top_and_bottom_have_opposite_spins": false}, "structure": {"cell": {"a": 5.696, "c": 6.987}, "sites": [["K", "1a", 0, 0, 0], ["K", "2d", "1/3", "2/3", 0.3359], ["Mg", "2d", "1/3", "2/3", 0.8396], ["V", "1b", 0, 0, 0.5], ["F", "3e", 0.5, 0, 0], ["F", "6i", 0.1708, 0.8292, 0.6731]], "relaxed_in": "r²SCAN+U (U = 1 eV on V)", "starting_structure": "a calculated one from the Alexandria database"}, "ground_state": {"method": "r²SCAN+U", "program": "our DFT code", "energy_above_hull_meV_per_atom": 0, "magnetic_order": "ferromagnetic", "kind_of_order_is_decided_in_this_method": false}, "notes_on_the_results": {"notes": ["The highest energy at which K 3p holds most of the states is −14.08 eV, and the next band begins 5.55 eV above that.", "The rest of the states lies in shells that aren't named, such as most elements' outer s, or in no orbital, as between the atoms. At the conduction-band bottom it is so large that the named shells are a poor description. Most metals' empty p shells aren't projected on, so their neighbours' counts and shares take in part of that weight.", "The remaining notes are on the crystal's structure and ground state.", "The magnetic order is undecided, since the lowest states are too close to rank with confidence.", "The gap depends on the order: in r²SCAN+U and on the same k-points, another state, with opposed spins and no net moment, has a gap that is 0.09 eV wider."]}, "run_times": {"this_property": ["Our DFT code, r²SCAN+U single point with density of states (15 atoms, 100 k-points, 968-point k-mesh for the density of states, spin-polarised): 33 s on 16 vCPUs (Intel Xeon)."]}}